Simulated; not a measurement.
{"formula": "MgFe2(PO4)2", "space_group": "C2/c", "property": "band gap", "method": {"name": "HSE06, without phonons or spin–orbit coupling", "program": "dft", "known_error": "In our tests on 44 magnetic insulators of 3d metals, HSE06 missed the measured gap, mostly an edge of absorption, by 0.7 eV on average, and was usually too wide."}, "notes": ["The least direct gap is taken within one spin.", "Excitations within a partly filled d shell can absorb light far below this gap.", "The remaining notes are on the crystal's structure and ground state.", "r²SCAN+U can choose the wrong magnetic order, or give one to a crystal that really has none."], "caution": "The crystal's structure or ground state is in some doubt; see the notes after the results.", "values": {"band_gap_eV": 3.45, "gap_type": "between opposite spins", "valence_top_at": "Γ", "conduction_bottom_at": "Γ", "least_direct_gap_eV": 3.63, "least_direct_gap_at": "Γ", "sizes_of_the_largest_moments_within_atomic_spheres_μB": {"Fe": 3.48}}, "structure": {"cell": {"a": 16.439, "b": 5.144, "c": 16.382, "beta": 120.41}, "sites": [["Mg", "8f", 0.1527, 0.2084, 0.1234], ["Fe", "4c", 0.25, 0.25, 0], ["Fe", "4e", 0, 0.0288, 0.25], ["Fe", "8f", 0.0941, 0.1949, 0.4652], ["P", "8f", 0.0236, 0.302, 0.6136], ["P", "8f", 0.2107, 0.2251, 0.3544], ["O", "8f", 0.032, 0.405, 0.0973], ["O", "8f", 0.0625, 0.242, 0.7172], ["O", "8f", 0.0821, 0.2218, 0.9495], ["O", "8f", 0.0816, 0.1427, 0.5805], ["O", "8f", 0.1149, 0.2171, 0.3527], ["O", "8f", 0.2006, 0.2532, 0.2592], ["O", "8f", 0.2336, 0.0436, 0.5787], ["O", "8f", 0.2328, 0.4752, 0.0946]], "relaxed_in": "r²SCAN+U (U = 2.5 eV on Fe)", "starting_structure": "a calculated one from the Materials Project"}, "ground_state": {"method": "r²SCAN+U", "program": "dft", "energy_above_hull_meV_per_atom": 42, "band_gap_eV": 2.76, "magnetic_order": "ferrimagnetic", "kind_of_order_is_decided_in_this_method": false}, "notes_on_the_results": {"notes": ["The valence top is in the majority spin, and the conduction bottom in the other.", "The remaining notes are on the crystal's structure and ground state.", "The magnetic order is undecided, since the lowest states are too close to rank with confidence."]}, "run_times": {"this_property": ["HSE06 single point with band energies (52 atoms, 24 k-points, bands at 4 k-points, spin-polarised): 5.0 min on 32 vCPUs (Intel Xeon)."]}}